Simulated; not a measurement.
{"formula": "YN", "space_group": "Fm-3m", "property": "formation and cohesive energy", "units": {"formation energy": "eV per atom", "cohesive energy": "eV per atom"}, "notes": ["The measured volume is a single paper's, mostly at room temperature, and other papers' can differ from it by 1 or 2%.", "These energies are for 0 K, without zero-point motion, and without spin–orbit coupling unless their method names it.", "The starting structure is a measured one from the Crystallography Open Database, with 2 atoms in the primitive cell.", "A method without structure_from relaxed the crystal itself. Its time sums all of its runs on this crystal, with any search of magnetic orders. A method with structure_from starts from that ground state, whose runs its time leaves out, and so does one with relaxed_again_from, which then relaxes the crystal by its own method. Runs on elements and free atoms, which many crystals share, are mostly left out too. Machines differ, so like runs' times can differ severalfold. K-points are counted before symmetry."], "calculated": {"learned potentials": [{"method": "MACE-MPA-0 (a learned potential that was trained on PBE), at its own relaxed structure and not DFT's", "program": "UPET 0.3.1; MACE 0.3.16; ASE 3.30", "values": {"formation energy": -1.691}, "vCPU_hours": 0.13, "longest_run": "The learned potentials MACE-MPA-0, PET-MAD, PET-OMat and PET-OMATPES, relaxation in each (11 atoms): 23 s on 4 vCPUs (AMD EPYC)", "time_is_shared_with": ["PET-MAD", "PET-OMATPES", "PET-OMat"]}, {"method": "PET-MAD (a learned potential that was trained on r²SCAN), at its own relaxed structure and not DFT's", "program": "UPET 0.3.1; MACE 0.3.16; ASE 3.30", "values": {"formation energy": -1.98}, "vCPU_hours": 0.13, "longest_run": "The learned potentials MACE-MPA-0, PET-MAD, PET-OMat and PET-OMATPES, relaxation in each (11 atoms): 23 s on 4 vCPUs (AMD EPYC)", "time_is_shared_with": ["PET-OMATPES", "PET-OMat", "MACE-MPA-0"]}, {"method": "PET-OMat (a learned potential that was trained on PBE), at its own relaxed structure and not DFT's", "program": "UPET 0.3.1; MACE 0.3.16; ASE 3.30", "values": {"formation energy": -1.73}, "vCPU_hours": 0.13, "longest_run": "The learned potentials MACE-MPA-0, PET-MAD, PET-OMat and PET-OMATPES, relaxation in each (11 atoms): 23 s on 4 vCPUs (AMD EPYC)", "time_is_shared_with": ["PET-MAD", "PET-OMATPES", "MACE-MPA-0"]}, {"method": "PET-OMATPES (a learned potential that was trained on r²SCAN), at its own relaxed structure and not DFT's", "program": "UPET 0.3.1; MACE 0.3.16; ASE 3.30", "values": {"formation energy": -1.979}, "vCPU_hours": 0.13, "longest_run": "The learned potentials MACE-MPA-0, PET-MAD, PET-OMat and PET-OMATPES, relaxation in each (11 atoms): 23 s on 4 vCPUs (AMD EPYC)", "time_is_shared_with": ["PET-MAD", "PET-OMat", "MACE-MPA-0"]}], "the local density approximation": [{"method": "LDA", "program": "our DFT code", "notes": ["Its PAW files were made for PBE, and in tests two programs' LDA formation energies typically differed by 0.01 eV per atom, and by 0.02 in oxides."], "values": {"formation energy": -2.055}, "volume_above_measured_percent": -4.5, "vCPU_hours": 0.023, "longest_run": "Our DFT code, LDA relaxation (2 atoms, 20×20×20 k-mesh, 4 steps): 6 s on 4 vCPUs (AMD EPYC)"}], "GGAs": [{"method": "BLYP", "program": "our DFT code", "values": {"formation energy": -1.741}, "volume_above_measured_percent": 3.8, "vCPU_hours": 0.0078, "longest_run": "Our DFT code, BLYP relaxation (2 atoms, 9×9×9 k-mesh, 5 steps): 2 s on 4 vCPUs (AMD EPYC)"}, {"method": "PBE", "program": "VASP 6.6.1", "values": {"formation energy": -1.706}, "volume_above_measured_percent": 0.8}, {"method": "PBE", "program": "our DFT code", "values": {"formation energy": -1.699}, "volume_above_measured_percent": 0.8, "vCPU_hours": 0.01, "longest_run": "Our DFT code, PBE relaxation (2 atoms, 9×9×9 k-mesh, 4 steps): 2 s on 4 vCPUs (AMD EPYC)"}, {"method": "PBEsol", "program": "our DFT code", "values": {"formation energy": -1.849}, "volume_above_measured_percent": -2.3, "vCPU_hours": 0.017, "longest_run": "Our DFT code, PBEsol relaxation (2 atoms, 19×19×19 k-mesh, 4 steps): 4 s on 4 vCPUs (AMD EPYC)"}, {"method": "PBEsol", "program": "VASP 6.6.1", "values": {"formation energy": -1.861}, "volume_above_measured_percent": -2.2}, {"method": "revPBE", "program": "our DFT code", "values": {"formation energy": -1.557}, "volume_above_measured_percent": 2.3, "vCPU_hours": 0.01, "longest_run": "Our DFT code, revPBE relaxation (2 atoms, 9×9×9 k-mesh, 5 steps): 2 s on 4 vCPUs (AMD EPYC)"}, {"method": "RPBE", "program": "our DFT code", "values": {"formation energy": -1.534}, "volume_above_measured_percent": 2.8, "vCPU_hours": 0.01, "longest_run": "Our DFT code, RPBE relaxation (2 atoms, 9×9×9 k-mesh, 5 steps): 2 s on 4 vCPUs (AMD EPYC)"}], "GGAs with dispersion forces": [{"method": "BEEF-vdW", "program": "VASP 6.6.1", "values": {"formation energy": -1.693}, "volume_above_measured_percent": 1.2}, {"method": "optB86b-vdW", "program": "VASP 6.6.1", "values": {"formation energy": -1.944}, "volume_above_measured_percent": -0.8}, {"method": "PBE+D3", "program": "our DFT code", "values": {"formation energy": -1.849}, "volume_above_measured_percent": -1.5, "vCPU_hours": 0.011, "longest_run": "Our DFT code, PBE+D3 relaxation (2 atoms, 9×9×9 k-mesh, 5 steps): 2 s on 4 vCPUs (AMD EPYC)"}, {"method": "rev-vdW-DF2", "program": "VASP 6.6.1", "values": {"formation energy": -1.918}, "volume_above_measured_percent": -0.6}, {"method": "revPBE+D3", "program": "our DFT code", "values": {"formation energy": -1.844}, "volume_above_measured_percent": -2.0, "vCPU_hours": 0.011, "longest_run": "Our DFT code, revPBE+D3 relaxation (2 atoms, 9×9×9 k-mesh, 5 steps): 2 s on 4 vCPUs (AMD EPYC)"}, {"method": "vdW-DF-cx", "program": "VASP 6.6.1", "values": {"formation energy": -1.933}, "volume_above_measured_percent": -1.6}, {"method": "vdW-DF2", "program": "VASP 6.6.1", "values": {"formation energy": -1.852}, "volume_above_measured_percent": 5.6}, {"method": "vdW-DF3-opt2", "program": "VASP 6.6.1", "values": {"formation energy": -1.951}, "volume_above_measured_percent": -1.0}, {"method": "BEEF-vdW, with its ensemble's spread", "program": "VASP 6.6.1", "relaxed_again_from": "r²SCAN", "uncertainty_of_the_calculation": {"formation energy": 0.28}, "values": {"formation energy": -1.694}}], "meta-GGAs": [{"method": "LAK", "program": "VASP 6.6.1", "notes": ["Its formation energy is from hcp Y (space group P6_3/mmc, ferromagnetic in LAK, unlike the real metal) and N₂ molecules."], "values": {"formation energy": -1.814}, "volume_above_measured_percent": 2.5}, {"method": "MS2", "program": "VASP 6.6.1", "values": {"formation energy": -1.809}, "volume_above_measured_percent": -0.5, "notes_on_the_results": {"notes": ["Its formation energy is from hcp Y (space group P6_3/mmc, ferromagnetic in MS2, unlike the real metal) and N₂ molecules."]}}, {"method": "revTPSS", "program": "VASP 6.6.1", "notes": ["In our tests this functional took one or more elements, which it isn't run on, to energies that seem too low by over 0.1 eV per atom. A compound could do the same."], "values": {"formation energy": -1.821}, "volume_above_measured_percent": 0.2}, {"method": "r²SCAN", "program": "our DFT code", "notes": ["Its formation energy is from hcp Y (space group P6_3/mmc, ferromagnetic in r²SCAN, unlike the real metal; the moments lower it by about 40 meV per atom) and N₂ molecules."], "values": {"formation energy": -1.959, "cohesive energy": 6.41}, "volume_above_measured_percent": 0.1, "vCPU_hours": 0.012, "longest_run": "Our DFT code, r²SCAN relaxation (2 atoms, 9×9×9 k-mesh, 4 steps): 4 s on 4 vCPUs (AMD EPYC)"}, {"method": "r²SCAN", "program": "VASP 6.6.1", "notes": ["Its formation energy is from hcp Y (space group P6_3/mmc, ferromagnetic in r²SCAN, unlike the real metal; the moments lower it by about 40 meV per atom) and N₂ molecules."], "values": {"formation energy": -1.962, "cohesive energy": 6.42}, "volume_above_measured_percent": 0.2}, {"method": "r²SCAN", "program": "ABINIT 10.8.3", "notes": ["Its formation energy is from hcp Y (space group P6_3/mmc, ferromagnetic in r²SCAN, unlike the real metal; the moments lower it by about 40 meV per atom) and N₂ molecules.", "With this program's PAW files, the formation energies of some oxides, nitrides and fluorides lay 0.04 to 0.07 eV per atom from another program's in tests."], "values": {"formation energy": -1.954}, "volume_above_measured_percent": 0.0}, {"method": "r²SCAN+D3", "program": "our DFT code", "notes": ["Its formation energy is from hcp Y (space group P6_3/mmc, ferromagnetic in r²SCAN+D3, unlike the real metal; the moments lower it by about 40 meV per atom) and N₂ molecules."], "values": {"formation energy": -2.035}, "volume_above_measured_percent": -0.9, "vCPU_hours": 0.013, "longest_run": "Our DFT code, r²SCAN+D3 relaxation (2 atoms, 9×9×9 k-mesh, 5 steps): 3 s on 4 vCPUs (AMD EPYC)"}, {"method": "r²SCAN+D4", "program": "our DFT code", "notes": ["Its formation energy is from hcp Y (space group P6_3/mmc, ferromagnetic in r²SCAN+D4, unlike the real metal; the moments lower it by about 40 meV per atom) and N₂ molecules."], "values": {"formation energy": -2.031}, "volume_above_measured_percent": -0.6, "vCPU_hours": 0.012, "longest_run": "Our DFT code, r²SCAN+D4 relaxation (2 atoms, 9×9×9 k-mesh, 5 steps): 3 s on 4 vCPUs (AMD EPYC)"}, {"method": "r²SCAN+rVV10", "program": "our DFT code", "notes": ["Its formation energy is from hcp Y (space group P6_3/mmc, ferromagnetic in r²SCAN+rVV10, unlike the real metal; the moments lower it by about 40 meV per atom) and N₂ molecules."], "values": {"formation energy": -2.035, "cohesive energy": 6.61}, "volume_above_measured_percent": -0.6, "vCPU_hours": 0.017, "longest_run": "Our DFT code, r²SCAN+rVV10 relaxation (2 atoms, 9×9×9 k-mesh, 5 steps): 5 s on 4 vCPUs (AMD EPYC)"}, {"method": "SCAN", "program": "VASP 6.6.1", "notes": ["Its formation energy is from hcp Y (space group P6_3/mmc, ferromagnetic in SCAN, unlike the real metal) and N₂ molecules."], "values": {"formation energy": -1.975}, "volume_above_measured_percent": -0.4}], "hybrid functionals": [{"method": "B3LYP", "program": "our DFT code", "values": {"formation energy": -1.892}, "volume_above_measured_percent": 1.9, "vCPU_hours": 0.15, "longest_run": "Our DFT code, B3LYP relaxation (2 atoms, 7×7×7 k-mesh, 4 steps): 24 s on 16 vCPUs (AMD EPYC)", "notes_on_the_results": {"notes": ["Its formation energy is from hcp Y (space group P6_3/mmc, antiferromagnetic in the lowest state that our search found in B3LYP, unlike the real metal) and N₂ molecules."]}}, {"method": "HSE06", "program": "our DFT code", "notes": ["Its formation energy is from hcp Y (space group P6_3/mmc, ferromagnetic in the lowest state that our search found in HSE06, unlike the real metal; the moments lower it by about 50 meV per atom) and N₂ molecules."], "values": {"formation energy": -1.811}, "volume_above_measured_percent": -0.7, "vCPU_hours": 0.16, "longest_run": "Our DFT code, HSE06 relaxation (2 atoms, 7×7×7 k-mesh, 4 steps): 30 s on 16 vCPUs (AMD EPYC)"}, {"method": "HSE06", "program": "VASP 6.6.1", "notes": ["Its formation energy is from hcp Y (space group P6_3/mmc, ferromagnetic in the lowest state that our search found in HSE06, unlike the real metal; the moments lower it by about 50 meV per atom) and N₂ molecules."], "values": {"formation energy": -1.821}, "volume_above_measured_percent": -0.6}, {"method": "HSE06+D3", "program": "our DFT code", "values": {"formation energy": -2.01}, "volume_above_measured_percent": -3.7, "vCPU_hours": 0.088, "longest_run": "Our DFT code, HSE06+D3 relaxation (2 atoms, 7×7×7 k-mesh, 5 steps): 13 s on 16 vCPUs (AMD EPYC)", "notes_on_the_results": {"notes": ["Its formation energy is from hcp Y (space group P6_3/mmc, antiferromagnetic in the lowest state that our search found in HSE06+D3, unlike the real metal) and N₂ molecules."]}}, {"method": "HSEsol", "program": "our DFT code", "notes": ["Its formation energy is from hcp Y (space group P6_3/mmc, ferromagnetic in the lowest state that our search found in HSEsol, unlike the real metal) and N₂ molecules."], "values": {"formation energy": -1.938}, "volume_above_measured_percent": -2.7, "vCPU_hours": 0.19, "longest_run": "Our DFT code, HSEsol relaxation (2 atoms, 7×7×7 k-mesh, 5 steps): 37 s on 16 vCPUs (Intel Xeon)"}, {"method": "PBE0", "program": "our DFT code", "notes": ["Its formation energy is from hcp Y (space group P6_3/mmc, ferromagnetic in the lowest state that our search found in PBE0, unlike the real metal) and N₂ molecules."], "values": {"formation energy": -1.823}, "volume_above_measured_percent": -0.7, "vCPU_hours": 0.16, "longest_run": "Our DFT code, PBE0 relaxation (2 atoms, 7×7×7 k-mesh, 4 steps): 29 s on 16 vCPUs (AMD EPYC)"}, {"method": "r²SCAN0", "program": "our DFT code", "values": {"formation energy": -1.982}, "volume_above_measured_percent": -0.7, "vCPU_hours": 0.091, "longest_run": "Our DFT code, r²SCAN0 relaxation (2 atoms, 7×7×7 k-mesh, 4 steps): 14 s on 16 vCPUs (AMD EPYC)", "notes_on_the_results": {"notes": ["Its formation energy is from hcp Y (space group P6_3/mmc, antiferromagnetic in the lowest state that our search found in r²SCAN0, unlike the real metal) and N₂ molecules."]}}, {"method": "r²SCANh", "program": "our DFT code", "values": {"formation energy": -1.969}, "volume_above_measured_percent": -0.2, "vCPU_hours": 0.13, "longest_run": "Our DFT code, r²SCANh relaxation (2 atoms, 7×7×7 k-mesh, 4 steps): 22 s on 16 vCPUs (AMD EPYC)", "notes_on_the_results": {"notes": ["Its formation energy is from hcp Y (space group P6_3/mmc, ferromagnetic in the lowest state that our search found in r²SCANh, unlike the real metal; the moments lower it by about 75 meV per atom) and N₂ molecules."]}}], "the RPA": [{"method": "RPA", "program": "VASP 6.6.1", "structure_from": "r²SCAN", "uncertainty_of_the_calculation": {"formation energy": 0.03, "cohesive energy": 0.14}, "notes": ["The RPA's orbitals, r²SCAN's and not PBEsol's, were chosen here partly because they matched measured energies and volumes slightly better, in tests that may have included this crystal."], "values": {"formation energy": -1.92, "cohesive energy": 6.44}}], "quantum Monte Carlo and coupled clusters": [{"method": "AFQMC", "program": "Our DFT code; VASP 6.6.1", "structure_from": "r²SCAN", "uncertainty_of_the_calculation": {"cohesive energy": 0.16}, "notes": ["Our DFT code calculated the energy by auxiliary-field quantum Monte Carlo (AFQMC) for the structure that r²SCAN relaxed, in a supercell of 8 atoms at one k-point, with a basis made from PBEsol's orbitals. VASP carried it to the infinite crystal by the random-phase approximation (RPA) on Hartree–Fock orbitals."], "values": {"cohesive energy": 6.51}}]}, "without_a_value": [{"methods": ["AM05 in VASP"], "why": "Our set-up doesn't run it."}, {"methods": ["optB88-vdW in VASP"], "why": "Our set-up doesn't run it."}, {"methods": ["rVV10 in VASP"], "why": "It gave no result. The electrons did not reach self-consistency."}, {"methods": ["r²SCAN-L in VASP"], "why": "Our set-up doesn't run it."}, {"methods": ["OFR2 in VASP"], "why": "Our set-up doesn't run it."}, {"methods": ["diffusion Monte Carlo on cohesion, on r²SCAN in our DFT code, using Quantum ESPRESSO 7.5 only for DFT steps"], "why": "It gave no result. The calculation failed on YN in Fm-3m. It has almost no gap in LDA, whose orbitals this tool takes, and the tool is set up only for a clear one."}]}